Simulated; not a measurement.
{"formula": "CuAs2O4", "space_group": "P4_2/mbc", "property": "the optical frequencies, with the atoms that move in each", "method": {"name": "lattice dynamics at Γ, starting from the crystal as relaxed in r²SCANh", "program": "our DFT code", "as_run": ["Our DFT code calculated the vibrations at Γ from displacements in r²SCANh, for the relaxed crystal, in its magnetic order. The force constants come from a coarser k-mesh than usual, on which soft polar vibrations come out too soft."], "in_general": "The harmonic frequencies at the zone centre of the primitive cell are calculated in the ground state's own method and magnetic order, for a metal or an insulator. They leave out the longitudinal shift, anharmonicity and the rest of the zone, so they can't show that a crystal is stable. Against 15 or more crystals' measurements, r²SCAN's and HSE06's highest frequency was typically 2 or 3% off, more if soft. Our DFT code gives the force constants, or VASP the forces on displaced atoms, from which our own scripts take them. The scripts impose the crystal's symmetry and the acoustic sum rule, and find the modes."}, "notes": ["Our DFT code calculated the vibrations at Γ from displacements in r²SCANh, for the relaxed crystal, in its magnetic order. The force constants come from a coarser k-mesh than usual, on which soft polar vibrations come out too soft."], "caution": "Some of these results are doubtful; see the notes after them.", "structure": {"cell": {"a": 8.657, "c": 5.531}, "sites": [["Cu", "4d", 0, 0.5, 0.25], ["As", "8h", 0.1591, 0.2029, 0], ["O", "8g", 0.2049, 0.7049, 0.25], ["O", "8h", 0.1209, 0.4024, 0]], "relaxed_in": "r²SCANh", "starting_structure": "a measured one from the Crystallography Open Database"}, "values": {"lowest_optical_vibration_at_Γ_in_cm⁻¹": null, "highest_vibration_at_Γ_without_the_longitudinal_shift_in_cm⁻¹": null}, "notes_on_the_results": {"notes": ["This tool's values are printed only as calculated, and are too unsure to count as results. It has a soft vibration that may be polar, which may need a finer k-mesh than is used for a cell of this size.", "Optical vibrations at Γ in cm⁻¹, each with the element that has the largest share of its kinetic energy: 34 (72% As), 53 (×2, 67% As), 62 (60% As), 67 (64% O), 69 (74% As), 69 (×2, 48% As), 80 (×2, 47% As), 89 (56% O), 103 (×2, 82% Cu), 120 (67% As), 128 (×2, 90% O), 135 (×2, 56% O), 135 (71% As), 137 (69% As), 138 (71% As), 170 (54% O), 178 (58% O), 181 (×2, 61% As), 186 (54% As), 196 (×2, 62% Cu), 205 (64% As), 227 (57% O), 242 (55% O), 254 (72% As), 257 (×2, 35% O), 267 (80% As), 278 (×2, 64% O), 278 (×2, 55% As), 315 (59% O), 338 (49% O), 381 (54% O), 391 (×2, 82% O), 405 (61% O), 412 (×2, 98% O), 420 (×2, 43% O), 431 (46% O), 440 (72% O), 449 (55% O), 454 (×2, 75% O), 470 (82% O), 503 (80% O), 503 (86% O), 504 (84% O), 505 (×2, 86% O), 516 (×2, 77% O), 522 (77% O), 522 (79% O), 546 (83% O), 581 (×2, 93% O), 582 (98% O), 594 (100% O), 609 (×2, 89% O), 646 (90% O), 665 (92% O), 731 (×2, 89% O), 771 (×2, 90% O), 777 (91% O), 792 (91% O), 808 (90% O), 819 (90% O). In a polar crystal these are the transverse frequencies.", "Each element's frequency in cm⁻¹, if one of its atoms moved in every primitive cell, all in step, with the other atoms held, as a root mean square over sites and directions: Cu 258, As 290 and O 490. The root mean square of all the frequencies at Γ, with the three acoustic ones as zero, is 413 cm⁻¹."]}, "run_times": {"this_calculation": ["Our DFT code, r²SCANh finite-difference Γ-point phonons with their ground state (28 atoms, 8 k-points, spin-polarised): 26 min on 32 vCPUs (AMD EPYC)."]}}